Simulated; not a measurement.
{"formula": "Ni2GaSbO6", "space_group": "R3", "property": "effective masses", "method": {"name": "r²SCAN+U without spin–orbit coupling or phonons, as the bare bands' conductivity masses, averaged over each edge's carriers at 300 K", "program": "The DFT code and BoltzTraP2 26.3.1"}, "notes": ["A carrier's mass is the harmonic mean over directions.", "The distance to the next band is the least at one k-point, among the states within 0.1 eV of the edge.", "A density-of-states mass is that of one band with both spins which would hold as many carriers.", "The moments are held in their order, which a real crystal may have lost at 300 K. Another order, even of nearly the same energy, can halve or double a heavy mass.", "These masses can depend strongly on the U, and with the same U two codes differed by a quarter in one of our tests. Real carriers in such a crystal may hop as small polarons, which are left out.", "Coordinates of k are in the reciprocal axes of the conventional cell.", "The remaining notes are on the crystal's structure and ground state.", "In our tests on oxides of divalent Mn or Ni, the gap in r²SCAN with a U was mostly too narrow, by up to 1.8 eV.", "r²SCAN+U can choose the wrong magnetic order, or give one to a crystal that really has none."], "caution": "Some of these results are doubtful; see the notes after them.", "structure": {"cell": {"a": 5.109, "c": 13.673}, "sites": [["Ni", "3a", 0, 0, 0], ["Ni", "3a", 0, 0, 0.4968], ["Ga", "3a", 0, 0, 0.2068], ["Sb", "3a", 0, 0, 0.7008], ["O", "9b", 0.0399, 0.6829, 0.2695], ["O", "9b", 0.0403, 0.3559, 0.7695]], "relaxed_in": "r²SCAN+U (U = 2.4 eV on Ni)", "starting_structure": "a calculated one from the Alexandria database"}, "values": {"electron_mass_mₑ": 0.33, "electron_masses_by_direction_mₑ": {"in the ab plane": 0.34, "along c": 0.31}, "electron_density_of_states_mass_mₑ": 0.32, "effective_density_of_conduction_states_at_300_K_per_cm3": 4.5e+18, "conduction_bottom_at": "Γ", "distance_to_the_next_conduction_band_of_its_spin_eV": 2.08, "distance_to_the_conduction_bottom_of_the_other_spin_eV": 0.0, "hole_mass_mₑ": 6.7, "hole_masses_by_direction_mₑ": {"in the ab plane": 7.4, "along c": 5.5}, "hole_density_of_states_mass_mₑ": 13, "effective_density_of_valence_states_at_300_K_per_cm3": 1.2e+21, "valence_top_at": "near k = (0.46, −0.13, 0.21)", "distance_to_the_next_valence_band_of_its_spin_eV": 0.0, "distance_to_the_valence_top_of_the_other_spin_eV": 0.04}, "ground_state": {"method": "r²SCAN+U", "program": "dft", "energy_above_hull_meV_per_atom": 34, "magnetic_order": "ferrimagnetic"}, "notes_on_the_results": {"notes": ["The remaining notes are on the crystal's structure and ground state.", "Its opposed Ni moments are equal, as in an antiferromagnet, and it counts as ferrimagnetic only because no symmetry relates their sites."], "on_the_method": {"known_error": "We have no test on magnets or on bands as narrow as its holes', whose masses depend strongly on the functional and the U, and whose real carriers often hop as small polarons."}}, "run_times": {"this_property": ["r²SCAN+U single point with band energies, 6 runs (10 atoms, 432 k-points, spin-polarised): from 9 s (bands at 1 k-point) to 23 s (bands at 320 k-points) on 16 vCPUs (AMD EPYC), summing to 1.9 min.", "BoltzTraP2, band interpolation and Boltzmann transport (10 atoms, 6 bands, 554 irreducible k-points): 10 s on 4 vCPUs (Intel Xeon).", "Together these used 31 vCPU-minutes."]}}